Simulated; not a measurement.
{"formula": "Cs8Ga11Cl", "space_group": "R-3c", "property": "electric field gradients and quadrupole couplings", "method": {"name": "r²SCAN", "program": "dft", "known_error": "In our tests on 74 crystals, 83 quadrupole couplings of various elements lay typically 10% from the measured ones, and within 25% four times in five, though small ones can be far off."}, "notes": ["The gradients are for atoms at rest. Vzz is the tensor's principal value of largest size. A coupling is the size of eQVzz/h, for the isotope's tabulated quadrupole moment Q (Stone, IAEA, INDC(NDS)-0833, 2021). A site's number counts its element's sites in the structure's order.", "The remaining notes are on the crystal's structure and ground state.", "The gap in r²SCAN is typically 20 to 30% too narrow, by our tests."], "caution": "Some of these results are doubtful; see the notes after them.", "structure": {"cell": {"a": 10.023, "c": 50.718}, "sites": [["Cs", "12c", 0, 0, 0.0743], ["Cs", "36f", 0.0277, 0.4058, 0.3107], ["Ga", "12c", 0, 0, 0.2064], ["Ga", "18e", 0.1848, 0, 0.25], ["Ga", "36f", 0.0013, 0.2506, 0.7233], ["Cl", "6b", 0, 0, 0]], "relaxed_in": "r²SCAN", "starting_structure": "a calculated one from the Materials Project"}, "values": {"sites": {"Cs1": {"Vzz_1e21_V_per_m2": 8.88, "asymmetry": 0.0, "isotope": "133Cs", "quadrupole_coupling_size_MHz": 0.736, "highest_NQR_line_MHz": 0.158}, "Cs2": {"Vzz_1e21_V_per_m2": -5.95, "asymmetry": 0.86, "isotope": "133Cs", "quadrupole_coupling_size_MHz": 0.494, "highest_NQR_line_MHz": 0.097}, "Ga1": {"Vzz_1e21_V_per_m2": -0.038, "asymmetry": 0.0, "isotope": "69Ga", "quadrupole_coupling_size_MHz": 0.157, "highest_NQR_line_MHz": 0.078}, "Ga2": {"Vzz_1e21_V_per_m2": 5.88, "asymmetry": 0.63, "isotope": "69Ga", "quadrupole_coupling_size_MHz": 24.3, "highest_NQR_line_MHz": 12.9}, "Ga3": {"Vzz_1e21_V_per_m2": -5.09, "asymmetry": 0.66, "isotope": "69Ga", "quadrupole_coupling_size_MHz": 21.0, "highest_NQR_line_MHz": 11.3}, "Cl": {"Vzz_1e21_V_per_m2": 0.68, "asymmetry": 0.0, "Vzz_axis": "along c (towards a neighbouring Cs)", "isotope": "35Cl", "quadrupole_coupling_size_MHz": 1.34, "highest_NQR_line_MHz": 0.67}}}, "ground_state": {"method": "r²SCAN", "program": "dft", "energy_above_hull_meV_per_atom": 0, "magnetic_order": "none"}, "notes_on_the_results": {"notes": ["By Löwdin's projections, Cl's p orbital along the axis of Vzz holds 1.83 electrons, and the two across it 1.82 each on average. These counts move charge from anions to cations, so they compare only between sites with like neighbours, and to about 0.03 electron. In our tests an imbalance of under 0.2 electron followed the gradient poorly.", "Where the asymmetry is near 1, Vzz's sign and axis say little."]}, "run_times": {"this_property": ["r²SCAN single point with electric field gradients (40 atoms, 32 k-points): 26 s on 16 vCPUs (AMD EPYC).", "r²SCAN single point (40 atoms, 32 k-points): 55 s on 16 vCPUs (AMD EPYC).", "Together these used 22 vCPU-minutes."]}}